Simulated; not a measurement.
{"formula": "RbNbO(SO4)2", "space_group": "Pnma", "property": "infrared spectrum", "method": {"name": "r²SCAN, from the harmonic vibrations at Γ and the Born charges", "program": "dft", "known_error": "In our tests of r²SCAN on 200 measured infrared and Raman lines of 41 crystals, half of the frequencies were within 1.6% and nine in ten within 7%, soft ones worst, but no intensity was compared with a measurement."}, "notes": ["By symmetry, the optical modes are 24Ag + 15B1g + 24B2g + 15B3g, seen in Raman spectra alone; 23B1u + 14B2u + 23B3u, seen in infrared spectra alone; and 15Au, seen in neither.", "Only a few kinds of bond are examined in naming a mode's motion, so it may also stretch others.", "The lines are at their harmonic, transverse frequencies, and a negative one is imaginary. Stability away from Γ wasn't calculated. Intensities are areas, averaged over directions and for a mole of the formula as it's written. A relative one has the largest as 100, and is null where symmetry forbids the line. Brackets give the direction of the field that is absorbed. Only the main shares of the kinetic energy are given.", "The remaining notes are on the crystal's structure and ground state.", "In a wide-gap oxide of Ti, V, Nb, Ta, Mo or W, the gap in r²SCAN is typically 0 to 15% below the measured edge of absorption, by our tests."], "caution": "Some of these results are doubtful; see the notes after them.", "values": {"infrared_active_lines": 60, "strongest_line_cm-1": null, "as_calculated_for_the_unstable_structure": {"strongest_line_cm-1": 836, "its_intensity_km_per_mol": 2246, "total_intensity_km_per_mol": 10932, "highest_polar_longitudinal_frequency_cm-1": 1366, "lines": [{"frequency_cm-1": -33, "symmetry": "B2u (∥ b)", "relative_intensity": 0, "raman_active": false, "kinetic_energy": "O 93%", "motion": "turns SO₄ groups"}, {"frequency_cm-1": -31, "symmetry": "B3g", "relative_intensity": null, "raman_active": true, "kinetic_energy": "O 96%", "motion": "turns SO₄ groups"}, {"frequency_cm-1": -18, "symmetry": "B1g", "relative_intensity": null, "raman_active": true, "kinetic_energy": "O 87%", "motion": "turns SO₄ groups"}, {"frequency_cm-1": -14, "symmetry": "Au", "relative_intensity": null, "raman_active": false, "kinetic_energy": "O 90%", "motion": "turns SO₄ groups"}, {"frequency_cm-1": 31, "symmetry": "Ag", "relative_intensity": null, "raman_active": true, "kinetic_energy": "O 43%, Nb 36%, S 15%"}, {"frequency_cm-1": 32, "symmetry": "B3u (∥ a)", "relative_intensity": 0, "raman_active": false, "kinetic_energy": "Rb 71%, O 19%"}, {"frequency_cm-1": 33, "symmetry": "B3g", "relative_intensity": null, "raman_active": true, "kinetic_energy": "O 45%, Nb 31%"}, {"frequency_cm-1": 38, "symmetry": "B1g", "relative_intensity": null, "raman_active": true, "kinetic_energy": "O 42%, Nb 26%, Rb 23%"}, {"frequency_cm-1": 41, "symmetry": "B1u (∥ c)", "relative_intensity": 0, "raman_active": false, "kinetic_energy": "Rb 44%, O 26%, Nb 20%"}, {"frequency_cm-1": 42, "symmetry": "Ag", "relative_intensity": null, "raman_active": true, "kinetic_energy": "Rb 64%, O 17%"}, {"frequency_cm-1": 47, "symmetry": "B2g", "relative_intensity": null, "raman_active": true, "kinetic_energy": "Rb 49%, O 24%, Nb 16%"}, {"frequency_cm-1": 50, "symmetry": "Au", "relative_intensity": null, "raman_active": false, "kinetic_energy": "O 35%, Nb 29%, Rb 24%"}, {"frequency_cm-1": 54, "symmetry": "B1u (∥ c)", "relative_intensity": 0, "raman_active": false, "kinetic_energy": "O 47%, Nb 24%, Rb 20%"}, {"frequency_cm-1": 57, "symmetry": "B2g", "relative_intensity": null, "raman_active": true, "kinetic_energy": "Rb 45%, O 25%, Nb 19%"}, {"frequency_cm-1": 57, "symmetry": "Au", "relative_intensity": null, "raman_active": false, "kinetic_energy": "Rb 65%, O 25%"}, {"frequency_cm-1": 63, "symmetry": "B3u (∥ a)", "relative_intensity": 1, "raman_active": false, "kinetic_energy": "Rb 55%, O 27%"}, {"frequency_cm-1": 63, "symmetry": "B3g", "relative_intensity": null, "raman_active": true, "kinetic_energy": "Rb 86%"}, {"frequency_cm-1": 63, "symmetry": "B2u (∥ b)", "relative_intensity": 0, "raman_active": false, "kinetic_energy": "Rb 65%, O 22%"}, {"frequency_cm-1": 66, "symmetry": "B1u (∥ c)", "relative_intensity": 0, "raman_active": false, "kinetic_energy": "Rb 55%, O 36%"}, {"frequency_cm-1": 68, "symmetry": "Ag", "relative_intensity": null, "raman_active": true, "kinetic_energy": "Rb 44%, O 28%, Nb 19%"}, {"frequency_cm-1": 69, "symmetry": "B2g", "relative_intensity": null, "raman_active": true, "kinetic_energy": "Rb 46%, O 32%"}, {"frequency_cm-1": 73, "symmetry": "B1g", "relative_intensity": null, "raman_active": true, "kinetic_energy": "Rb 65%, O 20%"}, {"frequency_cm-1": 74, "symmetry": "B3u (∥ a)", "relative_intensity": 0, "raman_active": false, "kinetic_energy": "O 77%, Nb 15%"}, {"frequency_cm-1": 79, "symmetry": "Ag", "relative_intensity": null, "raman_active": true, "kinetic_energy": "Rb 57%, O 27%"}, {"frequency_cm-1": 88, "symmetry": "B2u (∥ b)", "relative_intensity": 0, "raman_active": false, "kinetic_energy": "O 86%", "motion": "turns SO₄ groups"}, {"frequency_cm-1": 94, "symmetry": "B2g", "relative_intensity": null, "raman_active": true, "kinetic_energy": "Rb 50%, O 36%"}, {"frequency_cm-1": 98, "symmetry": "B1u (∥ c)", "relative_intensity": 0, "raman_active": false, "kinetic_energy": "O 67%, S 22%", "motion": "shifts SO₄ groups"}, {"frequency_cm-1": 99, "symmetry": "Ag", "relative_intensity": null, "raman_active": true, "kinetic_energy": "O 59%, Rb 20%, S 19%", "motion": "shifts SO₄ groups"}, {"frequency_cm-1": 99, "symmetry": "Au", "relative_intensity": null, "raman_active": false, "kinetic_energy": "O 85%"}, {"frequency_cm-1": 110, "symmetry": "B1u (∥ c)", "relative_intensity": 1, "raman_active": false, "kinetic_energy": "Rb 46%, O 44%"}, {"frequency_cm-1": 111, "symmetry": "B3g", "relative_intensity": null, "raman_active": true, "kinetic_energy": "O 89%"}, {"frequency_cm-1": 111, "symmetry": "B3u (∥ a)", "relative_intensity": 0, "raman_active": false, "kinetic_energy": "Rb 47%, O 41%"}, {"frequency_cm-1": 117, "symmetry": "B2g", "relative_intensity": null, "raman_active": true, "kinetic_energy": "O 78%", "motion": "turns SO₄ groups"}, {"frequency_cm-1": 122, "symmetry": "Ag", "relative_intensity": null, "raman_active": true, "kinetic_energy": "O 81%", "motion": "turns SO₄ groups"}, {"frequency_cm-1": 134, "symmetry": "B2g", "relative_intensity": null, "raman_active": true, "kinetic_energy": "O 73%, S 20%", "motion": "shifts SO₄ groups"}, {"frequency_cm-1": 137, "symmetry": "B3u (∥ a)", "relative_intensity": 0, "raman_active": false, "kinetic_energy": "O 74%, S 21%", "motion": "shifts SO₄ groups"}, {"frequency_cm-1": 142, "symmetry": "B2u (∥ b)", "relative_intensity": 0, "raman_active": false, "kinetic_energy": "O 84%, S 15%"}, {"frequency_cm-1": 142, "symmetry": "B1g", "relative_intensity": null, "raman_active": true, "kinetic_energy": "O 87%"}, {"frequency_cm-1": 150, "symmetry": "Au", "relative_intensity": null, "raman_active": false, "kinetic_energy": "O 85%"}, {"frequency_cm-1": 151, "symmetry": "B1g", "relative_intensity": null, "raman_active": true, "kinetic_energy": "O 82%, S 17%", "motion": "shifts SO₄ groups"}, {"frequency_cm-1": 151, "symmetry": "Ag", "relative_intensity": null, "raman_active": true, "kinetic_energy": "O 77%"}, {"frequency_cm-1": 152, "symmetry": "B1u (∥ c)", "relative_intensity": 1, "raman_active": false, "kinetic_energy": "O 71%"}, {"frequency_cm-1": 157, "symmetry": "B3u (∥ a)", "relative_intensity": 0, "raman_active": false, "kinetic_energy": "Nb 54%, O 40%"}, {"frequency_cm-1": 159, "symmetry": "B3g", "relative_intensity": null, "raman_active": true, "kinetic_energy": "O 89%", "motion": "turns SO₄ groups"}, {"frequency_cm-1": 161, "symmetry": "B2g", "relative_intensity": null, "raman_active": true, "kinetic_energy": "O 51%, Nb 41%"}, {"frequency_cm-1": 177, "symmetry": "Au", "relative_intensity": null, "raman_active": false, "kinetic_energy": "O 97%", "motion": "turns SO₄ groups"}, {"frequency_cm-1": 177, "symmetry": "B2u (∥ b)", "relative_intensity": 0, "raman_active": false, "kinetic_energy": "O 97%", "motion": "turns SO₄ groups"}, {"frequency_cm-1": 181, "symmetry": "B1g", "relative_intensity": null, "raman_active": true, "kinetic_energy": "O 95%", "motion": "turns SO₄ groups"}, {"frequency_cm-1": 184, "symmetry": "B3g", "relative_intensity": null, "raman_active": true, "kinetic_energy": "O 89%", "motion": "turns SO₄ groups"}, {"frequency_cm-1": 188, "symmetry": "B1u (∥ c)", "relative_intensity": 4, "raman_active": false, "kinetic_energy": "O 60%, Nb 20%, S 20%", "motion": "shifts SO₄ groups"}, {"frequency_cm-1": 189, "symmetry": "Ag", "relative_intensity": null, "raman_active": true, "kinetic_energy": "O 59%, Nb 21%, S 20%", "motion": "shifts SO₄ groups"}, {"frequency_cm-1": 199, "symmetry": "B3u (∥ a)", "relative_intensity": 0, "raman_active": false, "kinetic_energy": "O 75%, S 24%", "motion": "shifts SO₄ groups"}, {"frequency_cm-1": 203, "symmetry": "B2g", "relative_intensity": null, "raman_active": true, "kinetic_energy": "O 73%, S 25%", "motion": "shifts SO₄ groups"}, {"frequency_cm-1": 223, "symmetry": "B2u (∥ b)", "relative_intensity": 3, "raman_active": false, "kinetic_energy": "O 93%", "motion": "turns SO₄ groups"}, {"frequency_cm-1": 223, "symmetry": "B3g", "relative_intensity": null, "raman_active": true, "kinetic_energy": "O 93%", "motion": "turns SO₄ groups"}, {"frequency_cm-1": 226, "symmetry": "Au", "relative_intensity": null, "raman_active": false, "kinetic_energy": "O 94%", "motion": "turns SO₄ groups"}, {"frequency_cm-1": 226, "symmetry": "B1g", "relative_intensity": null, "raman_active": true, "kinetic_energy": "O 92%", "motion": "turns SO₄ groups"}, {"frequency_cm-1": 232, "symmetry": "B2u (∥ b)", "relative_intensity": 0, "raman_active": false, "kinetic_energy": "O 94%"}, {"frequency_cm-1": 236, "symmetry": "B3g", "relative_intensity": null, "raman_active": true, "kinetic_energy": "O 98%"}, {"frequency_cm-1": 237, "symmetry": "Au", "relative_intensity": null, "raman_active": false, "kinetic_energy": "O 96%"}, {"frequency_cm-1": 242, "symmetry": "B1g", "relative_intensity": null, "raman_active": true, "kinetic_energy": "O 99%", "motion": "turns SO₄ groups"}, {"frequency_cm-1": 243, "symmetry": "Ag", "relative_intensity": null, "raman_active": true, "kinetic_energy": "O 89%"}, {"frequency_cm-1": 247, "symmetry": "B1u (∥ c)", "relative_intensity": 0, "raman_active": false, "kinetic_energy": "O 91%"}, {"frequency_cm-1": 247, "symmetry": "B2g", "relative_intensity": null, "raman_active": true, "kinetic_energy": "O 88%"}, {"frequency_cm-1": 247, "symmetry": "B3u (∥ a)", "relative_intensity": 0, "raman_active": false, "kinetic_energy": "O 90%"}, {"frequency_cm-1": 273, "symmetry": "B2u (∥ b)", "relative_intensity": 57, "raman_active": false, "kinetic_energy": "Nb 51%, O 48%"}, {"frequency_cm-1": 274, "symmetry": "Au", "relative_intensity": null, "raman_active": false, "kinetic_energy": "Nb 51%, O 48%"}, {"frequency_cm-1": 274, "symmetry": "B3g", "relative_intensity": null, "raman_active": true, "kinetic_energy": "Nb 51%, O 47%"}, {"frequency_cm-1": 276, "symmetry": "B1g", "relative_intensity": null, "raman_active": true, "kinetic_energy": "Nb 50%, O 48%"}, {"frequency_cm-1": 278, "symmetry": "B3u (∥ a)", "relative_intensity": 1, "raman_active": false, "kinetic_energy": "O 69%, S 21%"}, {"frequency_cm-1": 280, "symmetry": "B2g", "relative_intensity": null, "raman_active": true, "kinetic_energy": "O 69%, S 21%"}, {"frequency_cm-1": 293, "symmetry": "Ag", "relative_intensity": null, "raman_active": true, "kinetic_energy": "O 69%, S 16%, Nb 15%"}, {"frequency_cm-1": 293, "symmetry": "B1u (∥ c)", "relative_intensity": 1, "raman_active": false, "kinetic_energy": "O 69%, S 16%"}, {"frequency_cm-1": 327, "symmetry": "B1u (∥ c)", "relative_intensity": 2, "raman_active": false, "kinetic_energy": "Nb 57%, O 36%"}, {"frequency_cm-1": 328, "symmetry": "B3u (∥ a)", "relative_intensity": 16, "raman_active": false, "kinetic_energy": "Nb 58%, O 36%"}, {"frequency_cm-1": 333, "symmetry": "Ag", "relative_intensity": null, "raman_active": true, "kinetic_energy": "Nb 57%, O 38%"}, {"frequency_cm-1": 371, "symmetry": "B2g", "relative_intensity": null, "raman_active": true, "kinetic_energy": "Nb 57%, O 33%"}, {"frequency_cm-1": 420, "symmetry": "Ag", "relative_intensity": null, "raman_active": true, "kinetic_energy": "O 99%", "motion": "bends SO₄ groups"}, {"frequency_cm-1": 424, "symmetry": "B1u (∥ c)", "relative_intensity": 0, "raman_active": false, "kinetic_energy": "O 99%", "motion": "bends SO₄ groups"}, {"frequency_cm-1": 424, "symmetry": "B2g", "relative_intensity": null, "raman_active": true, "kinetic_energy": "O 99%", "motion": "bends SO₄ groups"}, {"frequency_cm-1": 426, "symmetry": "B3u (∥ a)", "relative_intensity": 0, "raman_active": false, "kinetic_energy": "O 99%", "motion": "bends SO₄ groups"}, {"frequency_cm-1": 441, "symmetry": "B2u (∥ b)", "relative_intensity": 2, "raman_active": false, "kinetic_energy": "O 98%", "motion": "bends SO₄ groups"}, {"frequency_cm-1": 442, "symmetry": "B2g", "relative_intensity": null, "raman_active": true, "kinetic_energy": "O 99%", "motion": "bends SO₄ groups"}, {"frequency_cm-1": 442, "symmetry": "Ag", "relative_intensity": null, "raman_active": true, "kinetic_energy": "O 100%", "motion": "bends SO₄ groups"}, {"frequency_cm-1": 443, "symmetry": "Au", "relative_intensity": null, "raman_active": false, "kinetic_energy": "O 98%", "motion": "bends SO₄ groups"}, {"frequency_cm-1": 444, "symmetry": "B1u (∥ c)", "relative_intensity": 0, "raman_active": false, "kinetic_energy": "O 100%", "motion": "bends SO₄ groups"}, {"frequency_cm-1": 445, "symmetry": "B3u (∥ a)", "relative_intensity": 0, "raman_active": false, "kinetic_energy": "O 99%", "motion": "bends SO₄ groups"}, {"frequency_cm-1": 448, "symmetry": "B3g", "relative_intensity": null, "raman_active": true, "kinetic_energy": "O 99%", "motion": "bends SO₄ groups"}, {"frequency_cm-1": 450, "symmetry": "B1g", "relative_intensity": null, "raman_active": true, "kinetic_energy": "O 99%", "motion": "bends SO₄ groups"}, {"frequency_cm-1": 459, "symmetry": "Au", "relative_intensity": null, "raman_active": false, "kinetic_energy": "O 99%", "motion": "bends SO₄ groups"}, {"frequency_cm-1": 460, "symmetry": "B1g", "relative_intensity": null, "raman_active": true, "kinetic_energy": "O 99%", "motion": "bends SO₄ groups"}, {"frequency_cm-1": 464, "symmetry": "B2u (∥ b)", "relative_intensity": 5, "raman_active": false, "kinetic_energy": "O 99%", "motion": "bends SO₄ groups"}, {"frequency_cm-1": 465, "symmetry": "B3g", "relative_intensity": null, "raman_active": true, "kinetic_energy": "O 99%", "motion": "bends SO₄ groups"}, {"frequency_cm-1": 567, "symmetry": "Ag", "relative_intensity": null, "raman_active": true, "kinetic_energy": "O 76%, S 23%", "motion": "bends SO₄ groups"}, {"frequency_cm-1": 572, "symmetry": "B1u (∥ c)", "relative_intensity": 3, "raman_active": false, "kinetic_energy": "O 77%, S 22%", "motion": "bends SO₄ groups"}, {"frequency_cm-1": 574, "symmetry": "B3u (∥ a)", "relative_intensity": 5, "raman_active": false, "kinetic_energy": "O 77%, S 23%", "motion": "bends SO₄ groups"}, {"frequency_cm-1": 574, "symmetry": "B2g", "relative_intensity": null, "raman_active": true, "kinetic_energy": "O 79%, S 21%", "motion": "bends SO₄ groups"}, {"frequency_cm-1": 592, "symmetry": "B3u (∥ a)", "relative_intensity": 2, "raman_active": false, "kinetic_energy": "O 76%, S 23%", "motion": "bends SO₄ groups"}, {"frequency_cm-1": 595, "symmetry": "Ag", "relative_intensity": null, "raman_active": true, "kinetic_energy": "O 77%, S 22%", "motion": "bends SO₄ groups"}, {"frequency_cm-1": 596, "symmetry": "B2g", "relative_intensity": null, "raman_active": true, "kinetic_energy": "O 77%, S 22%", "motion": "bends SO₄ groups"}, {"frequency_cm-1": 596, "symmetry": "B1u (∥ c)", "relative_intensity": 0, "raman_active": false, "kinetic_energy": "O 78%, S 21%", "motion": "bends SO₄ groups"}, {"frequency_cm-1": 622, "symmetry": "B1u (∥ c)", "relative_intensity": 4, "raman_active": false, "kinetic_energy": "O 72%, S 27%", "motion": "bends SO₄ groups"}, {"frequency_cm-1": 626, "symmetry": "Au", "relative_intensity": null, "raman_active": false, "kinetic_energy": "O 64%, S 36%", "motion": "bends SO₄ groups"}, {"frequency_cm-1": 626, "symmetry": "B1g", "relative_intensity": null, "raman_active": true, "kinetic_energy": "O 65%, S 35%", "motion": "bends SO₄ groups"}, {"frequency_cm-1": 627, "symmetry": "B3u (∥ a)", "relative_intensity": 0, "raman_active": false, "kinetic_energy": "O 69%, S 29%", "motion": "bends SO₄ groups"}, {"frequency_cm-1": 628, "symmetry": "Ag", "relative_intensity": null, "raman_active": true, "kinetic_energy": "O 75%, S 24%", "motion": "bends SO₄ groups"}, {"frequency_cm-1": 629, "symmetry": "B2u (∥ b)", "relative_intensity": 0, "raman_active": false, "kinetic_energy": "O 67%, S 32%", "motion": "bends SO₄ groups"}, {"frequency_cm-1": 629, "symmetry": "B3g", "relative_intensity": null, "raman_active": true, "kinetic_energy": "O 67%, S 32%", "motion": "bends SO₄ groups"}, {"frequency_cm-1": 634, "symmetry": "B2g", "relative_intensity": null, "raman_active": true, "kinetic_energy": "O 70%, S 27%", "motion": "bends SO₄ groups"}, {"frequency_cm-1": 635, "symmetry": "Ag", "relative_intensity": null, "raman_active": true, "kinetic_energy": "O 72%, S 25%", "motion": "bends SO₄ groups"}, {"frequency_cm-1": 635, "symmetry": "B1u (∥ c)", "relative_intensity": 0, "raman_active": false, "kinetic_energy": "O 73%, S 24%", "motion": "bends SO₄ groups"}, {"frequency_cm-1": 639, "symmetry": "B3u (∥ a)", "relative_intensity": 3, "raman_active": false, "kinetic_energy": "O 76%, S 22%", "motion": "bends SO₄ groups"}, {"frequency_cm-1": 644, "symmetry": "B2g", "relative_intensity": null, "raman_active": true, "kinetic_energy": "O 77%, S 22%", "motion": "bends SO₄ groups"}, {"frequency_cm-1": 651, "symmetry": "B2u (∥ b)", "relative_intensity": 0, "raman_active": false, "kinetic_energy": "O 56%, S 39%", "motion": "bends SO₄ groups"}, {"frequency_cm-1": 653, "symmetry": "B3g", "relative_intensity": null, "raman_active": true, "kinetic_energy": "O 58%, S 38%", "motion": "bends SO₄ groups"}, {"frequency_cm-1": 653, "symmetry": "Au", "relative_intensity": null, "raman_active": false, "kinetic_energy": "O 59%, S 35%", "motion": "bends SO₄ groups"}, {"frequency_cm-1": 655, "symmetry": "B1g", "relative_intensity": null, "raman_active": true, "kinetic_energy": "O 60%, S 35%", "motion": "bends SO₄ groups"}, {"frequency_cm-1": 836, "symmetry": "B2u (∥ b)", "relative_intensity": 100, "raman_active": false, "kinetic_energy": "O 67%, S 33%", "motion": "stretches S–O antisymmetrically"}, {"frequency_cm-1": 836, "symmetry": "Au", "relative_intensity": null, "raman_active": false, "kinetic_energy": "O 67%, S 33%", "motion": "stretches S–O antisymmetrically"}, {"frequency_cm-1": 838, "symmetry": "B3g", "relative_intensity": null, "raman_active": true, "kinetic_energy": "O 66%, S 34%", "motion": "stretches S–O antisymmetrically"}, {"frequency_cm-1": 838, "symmetry": "B1g", "relative_intensity": null, "raman_active": true, "kinetic_energy": "O 66%, S 33%", "motion": "stretches S–O antisymmetrically"}, {"frequency_cm-1": 918, "symmetry": "B3g", "relative_intensity": null, "raman_active": true, "kinetic_energy": "O 57%, S 42%", "motion": "stretches S–O antisymmetrically"}, {"frequency_cm-1": 918, "symmetry": "B2u (∥ b)", "relative_intensity": 86, "raman_active": false, "kinetic_energy": "O 57%, S 42%", "motion": "stretches S–O antisymmetrically"}, {"frequency_cm-1": 920, "symmetry": "Au", "relative_intensity": null, "raman_active": false, "kinetic_energy": "O 57%, S 42%", "motion": "stretches S–O antisymmetrically"}, {"frequency_cm-1": 920, "symmetry": "B1g", "relative_intensity": null, "raman_active": true, "kinetic_energy": "O 57%, S 42%", "motion": "stretches S–O antisymmetrically"}, {"frequency_cm-1": 978, "symmetry": "B3u (∥ a)", "relative_intensity": 37, "raman_active": false, "kinetic_energy": "O 87%", "motion": "stretches S–O"}, {"frequency_cm-1": 980, "symmetry": "Ag", "relative_intensity": null, "raman_active": true, "kinetic_energy": "O 86%", "motion": "stretches Nb–O"}, {"frequency_cm-1": 980, "symmetry": "B2g", "relative_intensity": null, "raman_active": true, "kinetic_energy": "O 84%", "motion": "stretches Nb–O"}, {"frequency_cm-1": 986, "symmetry": "B1u (∥ c)", "relative_intensity": 21, "raman_active": false, "kinetic_energy": "O 87%", "motion": "stretches Nb–O"}, {"frequency_cm-1": 987, "symmetry": "B3u (∥ a)", "relative_intensity": 13, "raman_active": false, "kinetic_energy": "O 87%", "motion": "stretches Nb–O"}, {"frequency_cm-1": 991, "symmetry": "B1u (∥ c)", "relative_intensity": 0, "raman_active": false, "kinetic_energy": "O 88%", "motion": "stretches S–O"}, {"frequency_cm-1": 993, "symmetry": "Ag", "relative_intensity": null, "raman_active": true, "kinetic_energy": "O 89%", "motion": "stretches S–O"}, {"frequency_cm-1": 1021, "symmetry": "B2g", "relative_intensity": null, "raman_active": true, "kinetic_energy": "O 95%", "motion": "stretches S–O"}, {"frequency_cm-1": 1034, "symmetry": "B3u (∥ a)", "relative_intensity": 0, "raman_active": false, "kinetic_energy": "O 98%", "motion": "stretches S–O symmetrically"}, {"frequency_cm-1": 1035, "symmetry": "B2g", "relative_intensity": null, "raman_active": true, "kinetic_energy": "O 96%", "motion": "stretches S–O"}, {"frequency_cm-1": 1046, "symmetry": "Ag", "relative_intensity": null, "raman_active": true, "kinetic_energy": "O 96%", "motion": "stretches S–O"}, {"frequency_cm-1": 1046, "symmetry": "B1u (∥ c)", "relative_intensity": 5, "raman_active": false, "kinetic_energy": "O 96%", "motion": "stretches S–O"}, {"frequency_cm-1": 1112, "symmetry": "Ag", "relative_intensity": null, "raman_active": true, "kinetic_energy": "O 68%, S 32%", "motion": "stretches S–O antisymmetrically"}, {"frequency_cm-1": 1112, "symmetry": "B1u (∥ c)", "relative_intensity": 32, "raman_active": false, "kinetic_energy": "O 68%, S 32%", "motion": "stretches S–O antisymmetrically"}, {"frequency_cm-1": 1145, "symmetry": "B3u (∥ a)", "relative_intensity": 24, "raman_active": false, "kinetic_energy": "O 73%, S 26%", "motion": "stretches S–O"}, {"frequency_cm-1": 1162, "symmetry": "B2g", "relative_intensity": null, "raman_active": true, "kinetic_energy": "O 66%, S 33%", "motion": "stretches S–O antisymmetrically"}, {"frequency_cm-1": 1186, "symmetry": "Ag", "relative_intensity": null, "raman_active": true, "kinetic_energy": "O 66%, S 34%", "motion": "stretches S–O antisymmetrically"}, {"frequency_cm-1": 1199, "symmetry": "B1u (∥ c)", "relative_intensity": 2, "raman_active": false, "kinetic_energy": "O 66%, S 34%", "motion": "stretches S–O antisymmetrically"}, {"frequency_cm-1": 1208, "symmetry": "B2g", "relative_intensity": null, "raman_active": true, "kinetic_energy": "O 64%, S 36%", "motion": "stretches S–O antisymmetrically"}, {"frequency_cm-1": 1210, "symmetry": "B3u (∥ a)", "relative_intensity": 5, "raman_active": false, "kinetic_energy": "O 64%, S 36%", "motion": "stretches S–O antisymmetrically"}, {"frequency_cm-1": 1272, "symmetry": "B3u (∥ a)", "relative_intensity": 21, "raman_active": false, "kinetic_energy": "O 56%, S 44%", "motion": "stretches S–O antisymmetrically"}, {"frequency_cm-1": 1291, "symmetry": "Ag", "relative_intensity": null, "raman_active": true, "kinetic_energy": "O 56%, S 44%", "motion": "stretches S–O antisymmetrically"}, {"frequency_cm-1": 1291, "symmetry": "B1u (∥ c)", "relative_intensity": 0, "raman_active": false, "kinetic_energy": "O 56%, S 44%", "motion": "stretches S–O antisymmetrically"}, {"frequency_cm-1": 1301, "symmetry": "B2g", "relative_intensity": null, "raman_active": true, "kinetic_energy": "O 56%, S 44%", "motion": "stretches S–O antisymmetrically"}, {"frequency_cm-1": 1339, "symmetry": "B2g", "relative_intensity": null, "raman_active": true, "kinetic_energy": "O 54%, S 46%", "motion": "stretches S–O antisymmetrically"}, {"frequency_cm-1": 1339, "symmetry": "Ag", "relative_intensity": null, "raman_active": true, "kinetic_energy": "O 54%, S 46%", "motion": "stretches S–O antisymmetrically"}, {"frequency_cm-1": 1343, "symmetry": "B3u (∥ a)", "relative_intensity": 0, "raman_active": false, "kinetic_energy": "O 55%, S 45%", "motion": "stretches S–O antisymmetrically"}, {"frequency_cm-1": 1343, "symmetry": "B1u (∥ c)", "relative_intensity": 21, "raman_active": false, "kinetic_energy": "O 54%, S 45%", "motion": "stretches S–O antisymmetrically"}]}}, "structure": {"cell": {"a": 17.075, "b": 5.207, "c": 8.861}, "sites": [["Rb", "4c", 0.0632, 0.25, 0.1612], ["Nb", "4c", 0.3095, 0.25, 0.0735], ["S", "4c", 0.0666, 0.25, 0.626], ["S", "4c", 0.3072, 0.25, 0.4734], ["O", "4c", 0.0074, 0.25, 0.7417], ["O", "4c", 0.0417, 0.25, 0.4716], ["O", "4c", 0.2684, 0.25, 0.3266], ["O", "4c", 0.338, 0.25, 0.8907], ["O", "4c", 0.3915, 0.25, 0.4709], ["O", "8d", 0.1209, 0.0227, 0.6563], ["O", "8d", 0.2205, 0.5189, 0.0616]], "relaxed_in": "r²SCAN", "starting_structure": "a calculated one from the Materials Project"}, "ground_state": {"method": "r²SCAN", "program": "dft", "energy_above_hull_meV_per_atom": 0, "magnetic_order": "none"}, "notes_on_the_results": {"notes": ["The second strongest line, at 918 cm⁻¹, is 86% as strong as the strongest, so a small error could make them change places. No line or strength counts as a value, since the structure is unstable.", "The Born charges, as means over directions and each element's atoms, are 1.35 for Rb, 5.12 for Nb, 4.08 for S and −1.63 for O. A line's dipole needn't follow from the mean Born charges, since their principal values run from 3.97 to 6.54 for Nb, from 2.58 to 5.40 for S and from −4.48 to −0.65 for O.", "An imaginary frequency means that in r²SCAN the crystal would distort along that vibration. Moving the atoms along the vibration at 33i cm⁻¹ would lower the space group to Pna2_1."]}, "run_times": {"this_property": ["r²SCAN DFPT Γ-point phonons, permittivity and Born charges with their ground state (52 atoms, 12 k-points, further k-points of its own for the field's response): 2.7 min on 16 vCPUs (AMD EPYC)."]}}